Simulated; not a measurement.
{"material": "amorphous Si₅₅B₄₅ oxynitride with 37% N", "nominal_atomic_percent": {"B": 18.02, "N": 22.19, "O": 37.78, "Si": 22.02}, "how_its_cells_were_made": "The learned potential PET-MAD-S 1.6 cooled 6 melts of about 100 atoms (starting temperature 4000 to 4400 K) at 110 to 120 K/ps, with its pressure corrected to DFT's, to 45% of their starting temperature, and then to 300 K in a few ps. VASP, in r²SCAN+rVV10 without spin, then relaxed each glass's atoms and volume at 0 K. Springs kept the hot anions from pairing. So fast a quench leaves more disorder than a real glass has, and the composition may really crystallise or unmix.", "caution": "Some of these results are doubtful; see the notes after them.", "cell": "Number 5 of 6. One cell's values scatter about the glass's.", "atoms_in_the_cell": {"B": 18, "N": 22, "O": 38, "Si": 22}, "structure": {"method": "A learned potential's quench, last relaxed in r²SCAN+rVV10 by our DFT code.", "cubic_cell_side_angstrom": 11.027, "positions_angstrom": {"B": [[2.07, 5.03, 6.54], [5.26, 1.32, 3.02], [2.12, 10.47, 10.01], [5.53, 4.0, 0.11], [8.94, 4.02, 1.56], [6.89, 3.27, 10.0], [8.0, 3.0, 7.87], [6.43, 5.01, 8.45], [3.33, 1.67, 4.42], [8.27, 5.15, 6.63], [7.6, 2.57, 3.26], [1.28, 0.54, 5.18], [4.16, 8.98, 8.21], [9.29, 8.09, 10.78], [5.17, 5.97, 3.97], [5.13, 0.01, 9.04], [1.14, 1.59, 9.69], [10.7, 7.66, 6.15]], "N": [[8.67, 2.15, 6.89], [3.62, 7.76, 8.77], [0.07, 0.24, 4.43], [2.56, 9.52, 10.72], [3.38, 6.94, 0.56], [5.68, 6.1, 7.88], [7.67, 2.46, 9.14], [8.56, 10.47, 5.77], [7.6, 4.39, 7.64], [0.7, 2.74, 2.23], [1.62, 0.43, 9.14], [4.38, 4.24, 0.97], [4.21, 2.24, 3.37], [6.1, 4.41, 9.73], [8.61, 2.77, 2.21], [1.57, 4.71, 0.89], [6.61, 1.7, 2.71], [0.62, 2.59, 10.26], [3.19, 5.57, 6.93], [6.53, 2.97, 0.32], [0.95, 4.49, 6.09], [1.91, 1.64, 4.48]], "O": [[4.51, 0.81, 8.09], [0.98, 9.22, 8.2], [5.98, 0.52, 9.96], [10.53, 6.79, 5.13], [3.96, 0.95, 5.42], [5.63, 6.5, 5.12], [10.73, 8.99, 5.83], [4.46, 6.74, 3.09], [8.13, 10.97, 8.51], [7.67, 2.96, 4.55], [10.31, 2.66, 4.55], [6.08, 6.55, 0.97], [2.82, 4.45, 3.27], [9.92, 4.11, 0.63], [10.47, 0.33, 7.54], [9.51, 9.43, 3.41], [8.12, 5.09, 1.78], [6.61, 8.48, 6.63], [7.93, 6.4, 6.33], [8.01, 7.57, 2.43], [6.44, 9.32, 4.21], [8.16, 0.87, 0.18], [0.22, 5.07, 3.49], [5.39, 4.66, 3.6], [1.27, 7.24, 9.85], [1.7, 0.02, 6.37], [5.08, 8.81, 1.78], [6.08, 10.97, 6.28], [9.91, 8.29, 9.59], [7.36, 10.06, 1.96], [9.46, 9.01, 0.77], [3.91, 9.56, 6.96], [10.84, 7.16, 7.43], [4.97, 9.69, 9.07], [9.31, 4.57, 5.79], [8.47, 7.0, 10.93], [4.94, 0.0, 2.9], [3.39, 5.21, 9.62]], "Si": [[0.23, 7.91, 8.8], [0.39, 3.44, 0.62], [3.92, 6.12, 8.29], [8.61, 9.05, 2.15], [10.94, 5.23, 5.09], [7.66, 6.53, 1.24], [7.47, 1.91, 1.24], [4.5, 0.06, 6.63], [3.1, 5.24, 0.21], [2.75, 7.9, 10.28], [6.95, 9.76, 5.68], [7.54, 0.86, 9.7], [5.94, 9.79, 2.73], [9.97, 10.04, 4.82], [4.25, 3.85, 2.74], [9.01, 2.94, 5.43], [0.88, 10.72, 7.71], [4.72, 7.26, 1.57], [6.36, 6.88, 6.5], [0.4, 1.85, 3.66], [8.9, 0.45, 7.15], [1.38, 4.34, 2.59]]}}, "density": {"method": "The volume that VASP's r²SCAN+rVV10 gave after the learned potential's quench.", "known_error": "It was 4% from the measured density (root mean square) in 45 oxide glasses and dense films.", "g_per_cm3": 2.14}, "thermal_conductivity": {"method": "Calculated by the harmonic theory of Allen and Feldman, in r²SCAN+rVV10 without spin, by our plane-wave PAW DFT code. That relaxed the cell's atoms again at its volume, to 0.003 eV/Å, and found its force constants by perturbation theory, at 500 eV and Γ. They were interpolated to 4×4×4 wavevectors, with the long-ranged forces of the Born charges. A mode's diffusivity sums its couplings to the others by the heat flux, and we gave that sum's delta function a Gaussian's standard deviation of 1.8 meV, which is four spacings of the lower half of the modes. The modes have Bose–Einstein statistics, and the structure is frozen at every temperature. Anharmonicity, the long free paths of sound waves, any electrons' heat and a film's interfaces are left out.", "known_error": "It usually reads low, and it failed its check on films. For about 55 bulk oxide glasses at room temperature, it gave a median 0.8 of the measured value, and 0.65 to 1.1 for eight in ten. About a quarter of those were measured as diffusivities, which we multiplied by our own heat capacities. For 19 oxide and nitride films the median was 0.8 too, but that range was 0.5 to 1.6, and it predicted the changes between one laboratory's films no better than assuming none. In–Zn and In–Ga–Zn oxides read 0.45 to 0.75, and no oxide of Hf or Zr could be checked. Other temperatures are nearly unchecked, and the cold values can be much lower still, as Si₃N₄'s was at 100 K.", "at_300_k_w_per_m_k": 0.804, "along_x_y_and_z_at_300_k_w_per_m_k": [0.732, 0.797, 0.883], "by_temperature_w_per_m_k": {"100 K": 0.351, "150 K": 0.513, "200 K": 0.637, "250 K": 0.731, "300 K": 0.804, "400 K": 0.906, "500 K": 0.972, "600 K": 1.02}}, "dielectric_response": {"method": "Perturbation theory in r²SCAN+rVV10 by our DFT code, on a shifted 2×2×2 mesh, with the ions' part from the harmonic modes at Γ. One soft mode can dominate that part in a cell.", "known_error": "These weren't themselves checked against measurements. In 356 oxide cells both constants were a median 2% above those of a method in VASP, whose static constant erred by about 25% against measured oxides. That one was 1.6 to 1.8 times too high for five of nine films with much La or Zr, and only 0.4 to 0.6 of the four highest measured constants, those of Nb₂O₅, SrTa₂O₆, LaLuO₃ and a bismuth borate.", "electronic_dielectric_constant": 2.57, "static_dielectric_constant": 4.45, "mean_born_charges_e": {"B": 2.0, "N": -2.0, "O": -1.69, "Si": 3.29}}, "notes_on_the_results": {"caution": ["In this cell, as last relaxed in r²SCAN+rVV10 by our DFT code, boron has only two neighbours within 2 Å at 3 of 18 sites. The learned potential's fast quench often leaves such atoms, which a real glass needn't have. In r²SCAN+rVV10, cells with them typically have a harmonic mode at 1,800 to 2,100 cm⁻¹, which cells without them lack."]}, "run_times": ["r²SCAN+rVV10 relaxation, perturbation theory with a field and Allen–Feldman sums in our DFT code (100 atoms): 288 s on 16 vCPUs (AMD EPYC)."]}